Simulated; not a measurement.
{"film": "amorphous In–Zn oxide (In:Zn = 2:1)", "defect": "one H in an oxygen vacancy", "method": "Plane-wave PAW DFT in VASP 6.6.1, with the potentials In_d, Ga_d_GW, Zn, O and H, at 450 eV, in a periodic amorphous cell of about 72 metal atoms, made self-consistent at the one k-point (¼, ¼, ¼). Each run begins with a rough one in PBEsol, which in a charged cell gives a BRMIX warning, as it starts from neutral atoms. Every run is a single point at a structure that r²SCAN relaxed in our DFT code, in a cell that a learned potential had quenched. A defect's structure is a minimum from a search about one site. It needn't be the lowest there, nor its charge the stable one. The cell has one defect for about 100 O, and a uniform background cancels any charge. Its O are matched to the perfect film's by the least movement, which also names any vacant site, and a distance from the defect is from the nearest of that site and its H. r²SCAN and LAK are meta-GGAs, and HSE06 is a screened hybrid. A shift is a core electron's binding energy, as XPS sees it, less its element's mean in the perfect cell. An initial-state shift has no hole, and is that of the depth of r²SCAN's 1s level, for the metals too. A shift with the hole comes from the cost in total energy of taking an electron from one atom's O 1s, In 3d, Ga 2p or Zn 2p shell and out of the cell, while the valence electrons relax, without spin, and the atoms and the other core electrons are held. That cost less the 1s level's depth is set against its mean over eight O, or two atoms of that metal, drawn at random from the perfect cell, and the difference is added to the initial-state shift. A defect's cell is aligned with the perfect one on the levels of the half of the atoms that lie furthest from the defect. The atoms described are any hydroxyl's O, the nearest metal to any H on metal and, where electrons are trapped, the nearby metal or pair of metals whose spheres gain most s electrons in r²SCAN. Beside an H, those must also match the metals that hold the electrons in our DFT code. If that leaves no O or no metal, the most changed one is added, which is that within 4 Å whose 1s level the defect moves most, up or down. In, Ga and Zn count as bonded to O within 2.65, 2.35 and 2.5 Å, and to H within 2.45, 2.2 and 2.25, and H to O within 1.3.", "film's_making": "The film is modelled by 8 cubic, periodic and stoichiometric cells of 168 atoms, with no surface and no hydrogen of their own. A learned potential cooled each from a melt, at 30 K/ps from 1,900 to 700 K, at no pressure. Most compositions were cooled more slowly, but those like this one then tend to crystallise. r²SCAN relaxed the cells to zero pressure, though a cube keeps a shear stress of about 1 GPa, and aged them: it put a vacancy (neutral, and +2) or a proton at each O, or a hydride beside each metal atom, relaxed, undid that and relaxed again, and kept any form that was over 0.04 eV lower with no O–O or metal–metal bond. A wider search can still find lower ones. A sputtered or ALD film isn't made so, and its structure may differ.", "known_errors": "An initial-state shift can have the wrong sign beside a defect: in our first 450 or so defects, r²SCAN's hole added 0.4 to 1.0 eV at a hydroxyl, and took 0.3 to 1.0 eV from a metal with trapped electrons, 0.2 ± 0.1 from a hydride's metal and 0.1 ± 0.2 from an O beside a vacancy. Beside a charged defect that was alone, with no free carriers, the shifts would be roughly 0.2 eV higher for each positive charge and lower for each negative one, which can be 100% of them, and that isn't added. The few drawn atoms leave the zero of the shifts with a hole unsure by about 0.04 eV, or 8% of a shift of 0.5 eV. In five defects' cells, a cutoff of 600 eV or four k-points moved r²SCAN's shifts by at most 0.01 eV, or 2% of their mean size. Between gases, such shifts were within about 5% of those of PySCF with all electrons, though each metal had only two or three gases. No larger cell was tried, and no second code has repeated a film.", "lab_check": "Against hydroxyls' measured O 1s shifts in eight crystalline hydroxides and oxyhydroxides, r²SCAN's were 14% (0.16 eV) off on average, mostly too small, which passes our bar of 25%. LAK's and HSE06's were 12% off. In amorphous InGaZnO₄, ZnGa₂O₄ and ZnAl₂O₄, seven separations of O 1s from a metal's line, less the same in that metal's own oxide, were 92% (0.23 eV) off in r²SCAN, which misses that bar, though the sources themselves scatter by 0.1 to 0.3 eV. The shifts of metal–metal bonds in GaSe and InSe had the right sign and were 33% too small, but are too few for a test. No shift at a vacancy or a hydride was checked.", "series": "XPS shifts: single H atoms in oxygen vacancies in amorphous In–Zn oxide (In:Zn = 2:1)", "cell": {"name": "cell 3, site 147", "atoms_with_no_defect": "In48 Zn24 O96", "side_Å": 13.03, "film's_density_g/cm³": 6.48}, "charge": "+1", "hydrogen_is": "H on metal", "metals_about_the_vacant_site_in_the_perfect_film": "In3Zn", "atoms_within_4_Å_of_the_defect_or_described_below,_by_their_numbers_in_this_cell,_xyz_in_Å": "the vacant site: -0.64 0.10 -0.27; H 167: 0.00 0.00 0.00; In 1: 1.64 0.18 -0.72; O 89: -1.71 1.42 -1.11; In 11: -0.14 -1.94 0.85; O 103: -1.12 -2.13 -0.98; In 32: -1.03 2.27 0.70; O 77: 1.58 -1.08 1.70; Zn 55: -3.15 0.23 -1.34; O 104: 0.87 1.79 -2.06; O 98: 0.27 1.67 2.31; In 22: -0.84 -1.17 -2.86; O 142: 1.28 -0.90 -2.60; O 133: -1.92 -1.34 2.09; O 97: 2.64 1.94 0.13; In 19: -1.12 2.18 -2.99; O 136: 1.51 -3.24 0.08; O 83: -3.10 -1.19 -2.55; O 87: 3.50 -0.77 -0.40; In 5: 1.52 0.14 3.33; O 166: -4.26 0.47 0.16; In 47: -3.51 0.13 2.05; O 164: -2.47 1.94 2.36; Zn 63: 1.81 2.84 1.80; Zn 68: -2.71 -3.04 -1.44; O 86: -0.55 0.48 -4.24", "about_this_form": ["This form is a minimum in r²SCAN, but not in HSE06. Relaxing it in HSE06 in our DFT code led to another structure, with a move of 0.7 Å and a formation energy about 0.1 eV lower. All values here, HSE06's included, are at r²SCAN's structure.", "The film doesn't go back once this defect is undone, so its changes include a lasting rearrangement."], "atoms": [{"line": "O 1s of atom 77", "is": "the most changed O within 4 Å", "neighbours_(and_how_many_O_each_metal_has)": "In at 2.04 Å (5 O), In at 2.10 Å (5 O), In at 2.20 Å (5 O)", "from_the_defect_Å": 2.56, "in_the_perfect_film": "In at 2.11 Å (5 O), In at 2.13 Å (5 O), In at 2.32 Å (5 O), In at 2.33 Å (6 O)", "moved_from_there_Å": 0.34, "initial-state_shift_in_r²SCAN_eV": -0.31, "of_which_the_change_from_the_perfect_film_eV": -0.84, "shift_with_the_hole_eV": {"r²SCAN": -0.33, "LAK": -0.32, "HSE06": -0.34}}, {"line": "In 3d of atom 1", "is": "the nearest metal to an H on metal", "neighbours": "O at 2.11, 2.20, 2.20 and 2.23 Å; H at 1.80 Å; nearest metal In at 3.14 Å", "from_the_defect_Å": 1.8, "in_the_perfect_film": "O at 2.16, 2.16, 2.20, 2.22, 2.25 and 2.33 Å; nearest metal In at 3.11 Å", "moved_from_there_Å": 0.14, "initial-state_shift_in_r²SCAN_eV": 0.36, "of_which_the_change_from_the_perfect_film_eV": 0.0, "shift_with_the_hole_eV": {"r²SCAN": 0.14, "LAK": 0.17, "HSE06": 0.13}}], "other_atoms_within_4_Å": {"columns": "the atom (and its neighbours), its distance from the defect in Å, its initial-state shift in r²SCAN, and the change in that from the perfect film, in eV", "rows": ["O 89 (In2Zn, was In3Zn) 1.90 0.02 0.05", "In 11 (5 O and 1 H, was 5 O) 2.12 0.01 -0.24", "O 103 (In2Zn, was In3Zn) 2.39 -0.33 -0.51", "In 32 (5 O, was 6 O) 2.41 0.38 0.10", "Zn 55 (3 O, was 4 O) 2.73 0.58 -0.03", "O 104 (In4) 2.86 -0.15 0.01", "O 98 (In3Zn) 2.87 -0.32 -0.07", "In 22 (5 O) 2.89 0.09 -0.28", "O 142 (In3Zn) 3.03 0.26 -0.05", "O 133 (In3Zn) 3.04 0.43 -0.23", "O 97 (In3Zn) 3.28 0.02 0.05", "In 19 (6 O) 3.47 -0.07 -0.06", "O 136 (In3, was In2Zn) 3.57 -0.52 -0.34", "O 83 (In2Zn2) 3.60 0.08 -0.43", "O 87 (In4) 3.61 -0.03 0.14", "In 5 (5 O) 3.66 -0.04 -0.53", "O 166 (In2Zn2) 3.67 0.23 -0.04", "In 47 (5 O) 3.69 -0.06 -0.06", "O 164 (In4) 3.70 0.30 -0.18", "Zn 63 (5 O) 3.82 -0.41 -0.17", "Zn 68 (4 O) 3.94 0.39 -0.13", "O 86 (In4) 4.00 0.15 0.01"]}, "initial-state_shifts_in_r²SCAN_of_the_cell's_95_O": {"mean_change_from_the_perfect_film_of_the_14_within_4_Å_eV": -0.17, "greatest_eV": {"here": 0.74, "at_the_same_sites_in_the_perfect_film": 0.76}, "number_over_+0.8_eV": {"here": 0, "at_the_same_sites_in_the_perfect_film": 0}}, "rough_addition_to_the_shifts_beside_the_defect_if_it_were_alone,_with_no_background_or_free_carriers,_as_a_point_charge_in_the_film's_calculated_static_permittivity_eV": 0.18, "mean_seconds_for_one_hole_on_16_vCPUs,_with_the_last_two_starting_from_r²SCAN's_orbitals": {"the start in PBEsol": 231, "r²SCAN": 460, "LAK": 504, "HSE06": 2334}, "run_times": ["r²SCAN ground state, with core levels and field gradients, in VASP, 2 runs (168 atoms): 661 to 779 s each on 16 vCPUs (AMD EPYC, Intel Xeon).", "single points with a core hole in r²SCAN, then LAK, then HSE06, in VASP, 2 runs (168 atoms): 3,268 to 3,794 s each on 16 vCPUs (AMD EPYC, Intel Xeon).", "LAK ground state, with core levels and field gradients, in VASP (168 atoms): 898 s on 16 vCPUs (AMD EPYC).", "HSE06 ground state, with core levels and field gradients, in VASP (168 atoms): 3,192 s on 16 vCPUs (AMD EPYC)."]}